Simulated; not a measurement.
{"formula": "PdAuGa2", "space_group": "C2/m", "property": "optical response and colour of a metal", "method": {"name": "r²SCAN", "program": "dft", "known_error": "In our tests on 21 metals, its reflectance near 633 nm missed the measured one by 4 percentage points in the median, but by 19 to 28 in copper, TiN and AuAl₂, and in an earlier test by 38 in VN."}, "notes": ["The spectrum is that of independent particles, without local fields or spin–orbit coupling. The free electrons' damping isn't calculated, but taken as 0.1 eV. The transitions between bands are smeared by 0.1 eV, and their lifetimes, which would smooth peaks and dips, are left out.", "A reflectance is a flat surface's at normal incidence, and the colour is that of its mirror reflection in daylight. They and ε are means over polarisations. The film is free-standing and has that mean ε, and the sunlight is AM1.5G. The sphere is far smaller than the wavelength, and a value for a range is a mean over photon energy. The dip is the lowest clear local minimum from 390 to 750 nm, and its place is only rough.", "r²SCAN puts the filled d bands of Au too high, so any transitions from them begin too low, in a true metal by some tenths of an eV.", "The lowest plasmon is taken as the first energy at which ε₁ rises through zero with an ε₂ under 2, or under 5 if that zero is sharp. The strongest peak of energy loss can lie far higher. Over 8 eV ε₁ often grazes zero, so the plasmon can be many eV wide, and another zero could have counted. Its energy hasn't been tested against measurement."], "values": {"unscreened_plasma_energy_of_free_electrons_eV": 7.63, "least_unscreened_plasma_energy_over_polarisations_eV": 5.78, "polarisation_of_plasmon_and_onset": "in the direction in which the crystal conducts best", "lowest_plasmon_eV": 12.23, "interband_onset_eV": null, "reflectance_percent": {"450 nm": 51, "550 nm": 56, "633 nm": 63, "650 nm": 65}, "permittivity_at_633_nm": {"ε1": -9.8, "ε2": 10}, "dip_in_reflectance": {"wavelength_nm": 480, "reflectance_percent": 49}, "interband_ε2": {"0.5 eV": 52, "0.75 eV": 28, "1 eV": 14, "1.25 eV": 11, "1.5 eV": 9.9, "2 eV": 9.1, "3 eV": 13, "5 eV": 6.7}, "plasmonic_quality_−ε1/ε2_at_633_nm": 0.96, "colour_CIELAB": {"L*": 79, "a*": 4, "b*": 5, "C*": 6}, "sunlight_absorbed_by_an_opaque_piece_percent": 30, "daylight_through_a_10_nm_film_percent": 43, "width_of_hyperbolic_range_eV": 0.28, "absorption_of_a_small_sphere_in_water_um2_per_um3": {"400 to 700 nm": 18, "700 to 1350 nm": 5.4}, "mean_interband_ε2_from_800_to_2500_nm": 20}, "structure": {"cell": {"a": 6.222, "b": 4.139, "c": 5.447, "beta": 90.6}, "sites": [["Pd", "2a", 0, 0, 0], ["Au", "2c", 0, 0, 0.5], ["Ga", "4i", 0.3669, 0, 0.2344]], "relaxed_in": "r²SCAN", "starting_structure": "a calculated one from the Alexandria database"}, "ground_state": {"method": "r²SCAN", "program": "dft", "energy_above_hull_meV_per_atom": 69, "magnetic_order": "none"}, "notes_on_the_results": {"notes": ["The free electrons' plasma energy is 7.63 eV (9.1 along b, 7.7 along a and 5.8 along c). The plasmon is given for light polarised in the direction in which the crystal conducts best. With the transitions between bands, the lowest plasmon lies at 12.23 eV, where that polarisation's ε₁ rises through zero and ε₂, with the free electrons' part, is 1.3.", "Up to 8 eV, the mean ε₂ of the transitions between bands has a local peak of 13 at 3.0 eV. For light polarised in the direction in which the crystal conducts best, the ε₂ of the transitions between bands is already over 1 at 0.3 eV, the lowest energy that is looked at, so no onset is given. A clear window, in which it stays under 1 just above the plasmon, is looked for only where the plasmon lies under 5 eV.", "At 633 nm, by axis, ε is −19 + 5.2i along b, −9.0 + 20i at 4° from a and −0.99 + 5.0i nearly perpendicular to the ab plane. Depending on the polarisation, the reflectance runs from 36 to 89%, a contrast of 53 points.", "Between 0.5 and 5 eV, a small sphere of it in water absorbs with its most prominent peak at 1.93 eV, where its cross-section for each volume is 16 μm² per μm³ and ε is −1.6 + 5.2i for the polarisation that absorbs most. By 5 eV that cross-section has risen further, to 87. The sphere's plasmon needs ε₁ near −3.5 and a small ε₂.", "From 2.17 eV to 2.45 eV the crystal is hyperbolic: ε₁ is negative for one polarisation and positive for another, and in both larger in size than ε₂. The loss matters least at 2.32 eV, where ε is −8.9 + 4.5i along b and 7.5 + 4.6i perpendicular to the ab plane. Its lower end is set by the positive ε₁, and just beyond it ε is 3.4 + 3.6i perpendicular to the ab plane. Its upper end is set by the negative ε₁, and just beyond it ε is −5.5 + 5.6i along b."]}, "run_times": {"this_property": ["r²SCAN single point with independent-particle optics (4 atoms, 864 k-points, 432-point k-mesh for the optics, 61 bands, k·p interpolation between the k-points): 71 s on 4 vCPUs (Intel Xeon)."]}}